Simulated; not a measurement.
{"formula": "IrAl", "space_group": "Pm-3m", "property": "plasma frequency and Fermi velocity", "method": {"name": "r²SCAN", "program": "The DFT code and BoltzTraP2 26.3.1", "known_error": "In our tests on 28 metals, its plasma frequencies missed the measured ones by 13% in the median and were mostly too high, most of all in the magnets Fe and FeSn, at 1.7 and 2.6 times the measured."}, "notes": ["BoltzTraP2 interpolated the bands from 1632 irreducible k-points. The sums over the Fermi surface are at 300 K, without spin–orbit coupling. The plasma frequency is Drude's, unscreened. All electrons are taken to have one mean free path λ, which isn't calculated. Correlations that make electrons heavier are left out."], "structure": {"cell": {"a": 2.993}, "sites": [["Ir", "1a", 0, 0, 0], ["Al", "1b", 0.5, 0.5, 0.5]], "relaxed_in": "r²SCAN", "starting_structure": "a calculated one from the Materials Project"}, "values": {"plasma_frequency_eV": 4.38, "rms_fermi_velocity_1e5_m_per_s": 7.38, "resistivity_times_mean_free_path_1e-16_ohm_m2": 24.0}, "ground_state": {"method": "r²SCAN", "program": "dft", "energy_above_hull_meV_per_atom": 0, "magnetic_order": "none"}, "run_times": {"this_property": ["r²SCAN single point with band energies, 7 runs (2 atoms, 1,458 k-points): from 2 s (bands at 110 k-points) to 8 s (bands at 1,632 k-points) on 4 vCPUs, summing to 25 s.", "BoltzTraP2, band interpolation and Boltzmann transport, 4 runs (2 atoms): from 6 s (3 bands, 110 irreducible k-points) to 44 s (4 bands, 1,632 irreducible k-points) on 4 vCPUs (Intel Xeon), summing to 71 s.", "Together these used 6.4 vCPU-minutes."]}}